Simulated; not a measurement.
{"formula": "BaTeO4", "space_group": "I4_1/a", "property": "spin–orbit splittings at the band edges", "method": {"name": "r²SCAN with spin–orbit coupling", "program": "dft", "known_error": "In our tests on 11 semiconductors with no atom heavier than tellurium, r²SCAN's split-off energies were typically 5% under the measured ones (in Carrier and Wei, arXiv:cond-mat/0403409), while its gaps are usually too narrow, and its spin splittings have had only one test against measurement (Sakano et al., arXiv:1205.3005)."}, "notes": ["The bands, and so the gap, were made self-consistent with spin–orbit coupling, with no atom moved.", "The crystal has an inversion, which with time reversal keeps every level twofold, so no band's spins are split.", "The remaining notes are on the crystal's structure and ground state.", "The gap in r²SCAN is typically 20 to 30% too narrow, by our tests."], "structure": {"origin_choice": 2, "cell": {"a": 5.698, "c": 12.598}, "sites": [["Ba", "4a", 0, 0.25, 0.125], ["Te", "4b", 0, 0.25, 0.625], ["O", "16f", 0.1354, 0.0192, 0.7044]], "relaxed_in": "r²SCAN", "starting_structure": "a calculated one from the Open Quantum Materials Database"}, "values": {"r²SCAN_gap_without_the_coupling_eV": 3.42, "r²SCAN_gap_with_the_coupling_eV": 3.42, "valence_top_at": "Γ", "conduction_bottom_at": "Γ", "valence_spin_splitting_meV": 0, "valence_spin_splitting_coefficient_α_eV_Å": 0, "conduction_spin_splitting_meV": 0, "conduction_spin_splitting_coefficient_α_eV_Å": 0}, "ground_state": {"method": "r²SCAN", "program": "dft", "energy_above_hull_meV_per_atom": 56, "magnetic_order": "none"}, "notes_on_the_results": {"notes": ["Without the coupling, neither edge is a threefold level that lies clear of the other bands, so no split-off energy is given.", "The remaining notes are on the crystal's structure and ground state.", "The crystal lies 56 meV per atom above another structure of this formula, one from the Materials Project in space group Pbcn."]}, "run_times": {"this_property": ["r²SCAN+SOC single point with band energies (12 atoms, 4×4×4 k-mesh, with a search for the band edges over many further k-points): 11 s on 16 vCPUs (Intel Xeon)."]}}